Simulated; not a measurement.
{"formula": "Li4AgCl6", "space_group": "Cc", "property": "electric field gradients and quadrupole couplings", "method": {"name": "r²SCAN", "program": "dft", "known_error": "In our tests on 74 crystals, none a known magnet or with a U, 83 quadrupole couplings lay typically 10% from the measured ones, but small ones can be far off, and in four salts with nearly degenerate d orbitals Fe's Mössbauer splittings were mostly 1.6 to 3 times too large."}, "notes": ["The gradients are for atoms at rest. Vzz is the tensor's principal value of largest size. A coupling is the size of eQVzz/h, for the isotope's tabulated quadrupole moment Q (Stone, IAEA, INDC(NDS)-0833, 2021). A site's number counts its element's sites in the structure's order.", "The gradients are those of the magnetic state, whose order, uneven filling of the orbitals or slight distortion can give a site a gradient or an asymmetry that the structure's symmetry forbids. Where it makes a site's atoms differ, the largest is given. An NQR line leaves out the hyperfine field of that order, which would split it.", "The remaining notes are on the crystal's structure and ground state.", "r²SCAN can choose the wrong magnetic order, or give one to a crystal that really has none."], "caution": "Some of these results are doubtful; see the notes after them.", "values": {"sites": {"Li1": {"Vzz_1e21_V_per_m2": -0.084, "asymmetry": 0.85, "isotope": "7Li", "quadrupole_coupling_size_MHz": 0.082, "highest_NQR_line_MHz": 0.045}, "Li2": {"Vzz_1e21_V_per_m2": -0.081, "asymmetry": 1.0, "isotope": "7Li", "quadrupole_coupling_size_MHz": 0.078, "highest_NQR_line_MHz": 0.045}, "Li3": {"Vzz_1e21_V_per_m2": 0.083, "asymmetry": 0.61, "isotope": "7Li", "quadrupole_coupling_size_MHz": 0.081, "highest_NQR_line_MHz": 0.043}, "Li4": {"Vzz_1e21_V_per_m2": -0.059, "asymmetry": 0.35, "isotope": "7Li", "quadrupole_coupling_size_MHz": 0.057, "highest_NQR_line_MHz": 0.029}, "Ag": {"Vzz_1e21_V_per_m2": -8.76, "asymmetry": 0.09}, "Cl1": {"Vzz_1e21_V_per_m2": 1.5, "asymmetry": 0.71, "Vzz_axis": "at 25° to its shortest bond (to Li)", "isotope": "35Cl", "quadrupole_coupling_size_MHz": 2.96, "highest_NQR_line_MHz": 1.6}, "Cl2": {"Vzz_1e21_V_per_m2": -2.41, "asymmetry": 0.22, "Vzz_axis": "towards a neighbouring Li", "isotope": "35Cl", "quadrupole_coupling_size_MHz": 4.76, "highest_NQR_line_MHz": 2.4}, "Cl3": {"Vzz_1e21_V_per_m2": 9.88, "asymmetry": 0.11, "Vzz_axis": "towards a neighbouring Ag", "isotope": "35Cl", "quadrupole_coupling_size_MHz": 19.5, "highest_NQR_line_MHz": 9.77}, "Cl4": {"Vzz_1e21_V_per_m2": 10.8, "asymmetry": 0.22, "Vzz_axis": "towards a neighbouring Ag", "isotope": "35Cl", "quadrupole_coupling_size_MHz": 21.4, "highest_NQR_line_MHz": 10.8}, "Cl5": {"Vzz_1e21_V_per_m2": 12.3, "asymmetry": 0.38, "Vzz_axis": "towards a neighbouring Ag", "isotope": "35Cl", "quadrupole_coupling_size_MHz": 24.3, "highest_NQR_line_MHz": 12.5}, "Cl6": {"Vzz_1e21_V_per_m2": 15.4, "asymmetry": 0.18, "Vzz_axis": "towards a neighbouring Ag", "isotope": "35Cl", "quadrupole_coupling_size_MHz": 30.5, "highest_NQR_line_MHz": 15.3}}}, "structure": {"cell": {"a": 10.794, "b": 6.894, "c": 12.66, "beta": 93.66}, "sites": [["Li", "4a", 0, 0.0241, 0], ["Li", "4a", 0.1496, 0.4631, 0.4984], ["Li", "4a", 0.1671, 0.1911, 0.7297], ["Li", "4a", 0.3498, 0.3009, 0.222], ["Ag", "4a", 0.5023, 0.1661, 0.7075], ["Cl", "4a", 0.0118, 0.0236, 0.8207], ["Cl", "4a", 0.0074, 0.2773, 0.5847], ["Cl", "4a", 0.1604, 0.2257, 0.0847], ["Cl", "4a", 0.1784, 0.4849, 0.3157], ["Cl", "4a", 0.3362, 0.3088, 0.582], ["Cl", "4a", 0.3452, 0.0158, 0.8092]], "relaxed_in": "r²SCAN", "starting_structure": "a calculated one from the Alexandria database"}, "ground_state": {"method": "r²SCAN", "program": "dft", "energy_above_hull_meV_per_atom": 38, "magnetic_order": "antiferromagnetic"}, "notes_on_the_results": {"notes": ["By Löwdin's projections, Cl4's p orbital along the axis of Vzz holds 1.75 electrons, and the two across it 1.94 each on average; Cl5's p orbital along the axis of Vzz holds 1.76 electrons, and the two across it 1.95 each on average; Cl6's p orbital along the axis of Vzz holds 1.68 electrons, and the two across it 1.94 each on average. These counts move charge from anions to cations, so they compare only between sites with like neighbours, and to about 0.03 electron. In our tests such counts followed large changes of a gradient, but not always those of about 10%.", "Where the asymmetry is near 1, Vzz's sign and axis say little.", "The remaining notes are on the crystal's structure and ground state.", "Without a U, the gap in r²SCAN of a compound with moments on an open d shell can be several times too narrow."]}, "run_times": {"this_property": ["r²SCAN single point with electric field gradients (22 atoms, 96 k-points, spin-polarised): 96 s on 16 vCPUs (Intel Xeon).", "r²SCAN single point (22 atoms, 96 k-points, spin-polarised): 2.3 min on 16 vCPUs (Intel Xeon).", "Together these used 62 vCPU-minutes."]}}